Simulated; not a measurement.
{"formula": "Ta2O5", "space_group": "Pmmn", "property": "quasiparticle band gap", "method": {"name": "G₀W₀ from r²SCAN, without phonons or spin–orbit coupling, but for the values that name the coupling", "program": "dft", "known_error": "In our tests on 47 oxides of early transition metals, G₀W₀ from r²SCAN was nearly always too wide: by 0.3 eV on average against ten band gaps, and by 1.2 against 37 edges of absorption. With Ti, V or Cr that is probably partly because our basis is incomplete."}, "notes": ["For the gap with spin–orbit coupling, each band edge is moved as the coupling moves it in r²SCAN.", "Excitons absorb light below this gap: by some tens of meV in a covalent semiconductor, by up to several tenths of an eV in an oxide, and by 1 to 4 eV where molecular ions or separate groups, such as NO₂⁻ or VO₄³⁻, hold them.", "The DFT code gives the quasiparticle levels, and our own scripts extrapolate them in plane waves and k-points and interpolate them onto a denser mesh of k-points.", "Coordinates of k are in the reciprocal axes of the conventional cell."], "caution": "The crystal's structure or ground state is in some doubt; see the notes after the results.", "values": {"band_gap_eV": 4.19, "gap_type": "indirect", "valence_top_at": "zone-boundary point k = (0.5, 0.5, 0.5)", "conduction_bottom_at": "Γ", "least_direct_gap_eV": 4.92, "least_direct_gap_at": "Γ", "numerical_error_eV": 0.09, "quasiparticle_weight_at_valence_top": 0.75, "quasiparticle_weight_at_conduction_bottom": 0.81, "gap_between_the_same_states_in_r²SCAN_eV": 2.86, "gap_between_the_same_states_with_bare_exchange_eV": 12.9, "band_gap_with_spin_orbit_eV": 4.17, "least_direct_gap_with_spin_orbit_eV": 4.89}, "measured": ["Measured on Ta2O5 (phase not stated): band gap 4.0 eV (approximate).", "Measured on Ta2O5 (Amm2): band gap 4.0 eV (powder, diffuse reflectance).", "Measured on Ta2O5 (phase not stated): band gap 3.85 eV (crystalline)."], "structure": {"origin_choice": 2, "cell": {"a": 3.837, "b": 13.004, "c": 3.876}, "sites": [["Ta", "4e", 0.25, 0.1041, 0.0299], ["O", "2a", 0.25, 0.25, 0.0062], ["O", "4e", 0.25, 0.1008, 0.5095], ["O", "4e", 0.25, 0.5649, 0.9973]], "relaxed_in": "r²SCAN", "starting_structure": "a calculated one from the Materials Project"}, "ground_state": {"method": "r²SCAN", "program": "dft", "energy_above_hull_meV_per_atom": 14, "band_gap_eV": 2.86, "band_gap_with_spin_orbit_eV": 2.85, "magnetic_order": "none"}, "notes_on_the_results": {"notes": ["On 36 k-points, with the screening and the empty bands cut off at 100 eV, G₀W₀'s gap is an unconverged 3.83 eV. Extrapolating the mesh, from 18 and 36 points, changes that by 0.00 eV. Extrapolating the basis, by runs with harder PAW files and cutoffs of up to 260 eV on a coarser mesh, and by a remainder that is fitted to higher cutoffs in small cells, changes it by +0.36 eV. The numerical error is about ±0.09 eV, mostly from the basis.", "Spin–orbit coupling changes r²SCAN's gap by under 0.02 eV.", "The remaining notes are on the crystal's structure and ground state.", "The crystal lies 14 meV per atom above another structure of this formula, one built by analogy with a form of Nb₂O₅, in space group C2/c."]}, "run_times": {"this_property": ["G₀W₀@r²SCAN quasiparticle energies with their ground state, 4 runs (14 atoms): from 15 s (4 k-points, 495 bands, 100 eV screening cutoff) to 1.7 min (4 k-points, 1,015 bands, 165 eV screening cutoff) on 4 vCPUs (AMD EPYC), summing to 3.5 min.", "G₀W₀@r²SCAN quasiparticle energies with their ground state, 2 runs (14 atoms): 34 s (36 k-points, 495 bands, 100 eV screening cutoff) and 60 s (4 k-points, 1,925 bands, 260 eV screening cutoff) on 16 vCPUs (AMD EPYC).", "r²SCAN single point with band energies (14 atoms, 50 k-points, bands at 15 k-points): 11 s on 4 vCPUs (AMD EPYC).", "r²SCAN+SOC single point with band energies (14 atoms, 50 k-points, with a search for the band edges over many further k-points): 11 s on 16 vCPUs (AMD EPYC).", "Together these used 43 vCPU-minutes."]}}